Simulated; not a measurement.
{"formula": "WRu2Ir", "space_group": "Amm2", "property": "orbital make-up of the electronic states", "method": {"name": "r²SCAN, with Löwdin's projections of the states", "program": "our DFT code", "known_error": "In our tests on 61 crystals, our DFT code and VASP agreed within 0.05 eV on a centre and 1 point on a share nine times in ten, but another choice of orbitals often changes a share by 10 to 60% of itself, and typically moves a centre by 0.1 eV, or by 0.3 for an early metal's d and 0.7 for a metal's p."}, "notes": ["Our DFT code projects the states on free atoms' orbitals, made orthogonal by Löwdin's method, and our own script averages over energy, so counts and shares are approximate.", "A shell's centre is the mean energy of the middle 80% of its filled states, over all its element's atoms, and its marks are the means around their 10% and 90% points. Its count includes its share of the bonds, so a formally empty shell has one too.", "Energies are from the Fermi level, and states are counted down to −12 eV, or −17 for W 5d. A shell may have gaps between its marks, so its centre is a mean and needn't be a level. Weight in a distant band can pull a mark far out, and the centre too.", "Densities of states are of both spins, and are converged to about 5%, except beside narrow peaks and in dips. Those at the Fermi level are averaged over about 0.1 eV, so beside a steep edge they take in its tail.", "The rest of the states lies in shells that aren't named, such as most elements' outer s, or in no orbital, as between the atoms. Most metals' empty p shells aren't projected on, so their neighbours' counts and shares take in part of that weight.", "These states are calculated without spin–orbit coupling, which would split Ir 5d and W 5d."], "structure": {"cell": {"a": 4.359, "b": 5.466, "c": 9.502}, "sites": [["W", "2a", 0, 0, 0], ["W", "2b", 0.5, 0, 0.3357], ["Ru", "2a", 0, 0, 0.5025], ["Ru", "2b", 0.5, 0, 0.8352], ["Ru", "4d", 0, 0.249, 0.7525], ["Ir", "4e", 0.5, 0.2488, 0.5851]], "relaxed_in": "r²SCAN", "starting_structure": "a calculated one from the Open Quantum Materials Database"}, "values": {"filled_shells": {"W 5d": {"electrons_per_atom": 4.8, "centre_eV": -3.14, "lower_mark_eV": -5.9, "upper_mark_eV": -0.7}, "Ru 4d": {"electrons_per_atom": 7.2, "centre_eV": -2.9, "lower_mark_eV": -5.6, "upper_mark_eV": -0.7}, "Ir 5d": {"electrons_per_atom": 7.8, "centre_eV": -3.76, "lower_mark_eV": -6.1, "upper_mark_eV": -1.1}}, "states_at_the_fermi_level_per_eV_per_atom": 0.63, "mean_states_per_eV_per_atom_in_ranges_from_the_fermi_level": {"−1.5 to 0 eV": 1.04, "−0.3 to 0 eV": 0.73, "0 to 0.3 eV": 0.49, "0 to 1.5 eV": 0.52}, "shares_at_the_fermi_level_percent": {"Ru 4d": 60, "Ir 5d": 17, "W 5d": 12, "the rest": 11}, "states_at_the_fermi_level_per_eV_per_atom_of_its_element": {"W 5d": 0.31, "Ru 4d": 0.75, "Ir 5d": 0.43}}, "ground_state": {"method": "r²SCAN", "program": "our DFT code", "energy_above_hull_meV_per_atom": 15, "magnetic_order": "none"}, "notes_on_the_results": {"notes": ["Within 1.5 eV of the Fermi level the density of states, per eV and atom and averaged over about 0.1 eV, is highest (1.37) at the lower end of that range. Within 1.5 eV of the Fermi level it is lowest (0.40) at +0.35 eV.", "The remaining notes are on the crystal's structure and ground state.", "The crystal lies 15 meV per atom above another structure of this formula, one built by analogy with a form of WOs₂Ir, in space group Cmcm."]}, "run_times": {"this_property": ["Our DFT code, r²SCAN single point with density of states (8 atoms, 8×8×8 k-mesh, 2,940-point k-mesh for the density of states): 64 s on 16 vCPUs (Intel Xeon)."]}}